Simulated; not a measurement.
{"formula": "Ra2NiPoO6", "space_group": "R-3m", "property": "relaxed structure and formation energy", "method": {"name": "r²SCAN+U (U = 2.4 eV on Ni)", "program": "our DFT code", "known_error": "On oxides and halides with a U in our tests, it missed measured formation enthalpies by 0.03 eV per atom and volumes by 1% on average."}, "notes": ["DFT took every step of the relaxation. No distortion of lower symmetry was looked for, except any that an order of spins or orbitals brings, so the crystal may be unstable against one.", "The values with spin–orbit coupling rest on a further run, with no atom moved and the spins started along c. All the others leave it out. In our tests on six compounds, our DFT code and VASP differed by 0.01 eV per atom on average in the coupling's effect on the formation energy.", "The hull is built from a list of measured and predicted phases of these elements, in the same method. Most of those were relaxed by a learned potential and then loosely by DFT, which in a few left the potential's cell as it was.", "The energies of the metals with a U, and of O₂, F₂ and Cl₂, each have a shift that is fitted to measured formation enthalpies.", "The density takes Po's mass number as 209.", "A label such as Ra1 counts that element's sites, in the structure's order.", "Rough estimates, from structures that learned potentials relaxed, put some other structures of this formula higher, and DFT didn't calculate them.", "Nearly all the compounds of Po and Ra from which the hull is built are copies of like elements' compounds, so a missing competing phase is likelier than usual.", "Polonium and radium have no stable isotopes, so this crystal is radioactive.", "Its gap is called direct or indirect in the zone of the magnetic cell, which is twice as large as the crystal's primitive cell and folds its bands.", "In our tests on oxides of divalent Mn or Ni, the gap in r²SCAN with a U was mostly too narrow, by up to 1.8 eV.", "r²SCAN+U can choose the wrong magnetic order, or give one to a crystal that really has none."], "structure": {"cell": {"a": 6.004, "c": 29.628}, "sites": [["Ra", "6c", 0, 0, 0.125], ["Ra", "6c", 0, 0, 0.2847], ["Ni", "6c", 0, 0, 0.4067], ["Po", "3a", 0, 0, 0], ["Po", "3b", 0, 0, 0.5], ["O", "18h", 0.1534, 0.8466, 0.457], ["O", "18h", 0.1609, 0.8391, 0.0405]], "relaxed_in": "r²SCAN+U (U = 2.4 eV on Ni)", "before_relaxation": {"source": "a guess, made by putting other elements into another crystal's structure, with its cell estimated from like compounds, by learned potentials and a fit to DFT's volumes", "space_group": "R-3m", "cell": {"a": 5.999, "c": 30.04}, "sites": [["Ra", "6c", 0, 0, 0.1257], ["Ra", "6c", 0, 0, 0.285], ["Ni", "6c", 0, 0, 0.4065], ["Po", "3a", 0, 0, 0], ["Po", "3b", 0, 0, 0.5], ["O", "18h", 0.1522, 0.8478, 0.459], ["O", "18h", 0.1562, 0.8438, 0.0392]]}}, "values": {"formation_energy_eV_per_atom": -1.908, "energy_above_hull_meV_per_atom": 0, "band_gap_eV": 1.17, "gap_is_direct": true, "least_direct_gap_eV": 1.17, "density_g_per_cm3": 8.79, "volume_Å3_per_atom": 15.42, "magnetic_order": "antiferromagnetic", "kind_of_order_is_decided_in_this_method": true, "net_moment_μB_per_formula_unit": 0.0, "formation_energy_with_spin_orbit_eV_per_atom": -1.834, "band_gap_with_spin_orbit_eV": 1.2, "dimensions_of_bonding": 3, "is_polar": false, "nearest_neighbours_Å": {"Ni–O": 2.04, "Po–O": 2.04, "Ra–O": 2.9}, "neighbours": {"Ra1 and Ra2": "12 O at 2.90 to 3.19 Å", "Ni": "6 O (3 at 2.04 and 3 at 2.18 Å) [NiO₆ octahedron, angles 79 to 99°]", "Po1 and Po2": "6 O at 2.04 to 2.06 Å [PoO₆ octahedron, angles 85 to 95°]", "O1 and O2": "1 Po at 2.04 to 2.06 Å, 1 Ni at 2.04 to 2.18 Å (Po–O–Ni 82 to 173°) and 4 Ra at 2.90 to 3.19 Å"}, "shortest_distances_of_other_pairs_Å": {"Ni–Po": 2.76, "Ra–Ni": 3.54, "Ra–Po": 3.68}, "lowest_mixture_of_other_formulas": [{"formula": "RaNiO3", "space_group": "P6_3/mmc", "share_of_atoms": 0.5, "formation_energy_eV_per_atom": -1.816, "structure_is_by_analogy": true}, {"formula": "RaPoO3", "space_group": "I4/mcm", "share_of_atoms": 0.5, "formation_energy_eV_per_atom": -1.995, "structure_is_by_analogy": true}], "energy_above_that_mixture_meV_per_atom": -3}, "notes_on_the_results": {"notes": ["Through its 12 O, Ra1 shares faces with 7 Ra, 3 Ni and 4 Po, and corners with 9 Ra and 3 Ni. Through its 12 O, Ra2 shares faces with 7 Ra, 4 Ni and 3 Po, and corners with 9 Ra and 3 Po. Through its 6 O, Ni shares faces with 7 Ra and 1 Po, and corners with 3 Ra and 3 Po. Through its 6 O, Po1 shares faces with 8 Ra, and corners with 6 Ni. Through its 6 O, Po2 shares faces with 6 Ra and 2 Ni, and corners with 6 Ra.", "The formation energy is relative to bcc Ra, Ni's fitted energy, simple cubic Po and O₂'s fitted energy.", "The relaxed crystal is itself among the listed phases, one built by analogy with a form of Ba₂NiTeO₆.", "Occupations of the d shells' natural orbitals, out of 1 for each spin, with U = 2.4 eV on Ni: Ni, majority 1.00 × 2, 0.99, 0.98 × 2 and minority 1.00 × 2, 0.99, 0.15 × 2."]}, "run_times": {"relaxation_and_ground_state": ["Our DFT code, r²SCAN+U single point, 6 runs: from 17 s (20 atoms, 32 k-points, light settings) to 92 s (40 atoms, 16 k-points, spin-polarised, light settings) on 4 vCPUs (Intel Xeon), summing to 5.6 min.", "Our DFT code, r²SCAN+U single point, 6 runs (spin-polarised): from 26 s (40 atoms, 16 k-points, light settings) to 3.3 min (40 atoms, 72 k-points) on 16 vCPUs, summing to 6.4 min.", "Our DFT code, r²SCAN+U relaxation, 2 runs (spin-polarised): 2.0 min (20 atoms, 32 k-points, 9 steps) and 3.1 min (40 atoms, 16 k-points, 6 steps) on 16 vCPUs (Intel Xeon).", "Our DFT code, r²SCAN+U single point with band energies, 3 runs (40 atoms, spin-polarised): from 74 s (12 k-points, bands at 9 k-points) to 5.9 min (72 k-points, bands at 53 k-points) on 16 vCPUs, summing to 9.4 min.", "Our DFT code, r²SCAN+U+SOC single point with band energies (40 atoms, 12 k-points, bands at 9 k-points): 19 min on 16 vCPUs (Intel Xeon).", "Together these used 11 vCPU-hours."]}}